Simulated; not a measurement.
{"formula": "Cu2CdSiTeS3", "space_group": "Cm", "property": "lattice thermal conductivity", "of": {"temperature_K": 600}, "method": {"name": "the phonons' Boltzmann equation with three-phonon, four-phonon and isotope scattering, and wave-like tunnelling between branches, on forces from r²SCAN", "program": "The DFT code, phono3py 4.13 and FourPhonon 1.3, with our own scripts for the force constants", "known_error": "In our tests near 300 K, some in PBEsol, crystals that were too anharmonic for this method or had imaginary modes came out at 0.3 to 4 times the measured value."}, "notes": ["Te and S are ordered here on sites with like surroundings, over which a real sample may mix them at random. The conductivity is the ordered model's. Scattering by disorder is left out, so the disordered alloy's may be several times lower, above all where it mixes unlike masses.", "Wavevectors q are in the reciprocal axes of the conventional cell.", "The values leave out spin–orbit coupling.", "The remaining notes are on the crystal's structure and ground state.", "r²SCAN puts Cu's and Ag's filled d levels too high, so such a compound's gap is typically 0.6 to 1.1 eV too narrow, and can close."], "caution": "Some of these results are doubtful; see the notes after them.", "structure": {"cell": {"a": 7.997, "b": 7.938, "c": 6.551, "beta": 125.76}, "sites": [["Cu", "4b", 0, 0.2243, 0], ["Cd", "2a", 0.4897, 0, 0.4568], ["Si", "2a", 0.9613, 0, 0.4619], ["Te", "2a", 0.3454, 0, 0.7517], ["S", "2a", 0.8821, 0, 0.7249], ["S", "4b", 0.3495, 0.2834, 0.2149]], "relaxed_in": "r²SCAN", "starting_structure": "a calculated one from the Open Quantum Materials Database"}, "values": {"conductivity_W_per_m_K": null}, "ground_state": {"method": "r²SCAN", "program": "dft", "energy_above_hull_meV_per_atom": 58, "magnetic_order": "none"}, "notes_on_the_results": {"notes": ["The conductivity isn't settled, since at 600 K the calculated widths of its phonons are on average 9.1% of their frequencies, and we trust this perturbation theory only up to 8%. Without four-phonon scattering, whose calculated rates are unsure once they are so high, the mean width would be 6.0%. The fitted force constants give no imaginary phonon.", "The solution itself came to 1.57 W/(m K), as a mean over directions. That and the figures below may be far off, and count as no values. In our tests, crystals that were too anharmonic mostly came out at 0.4 to 0.9 times their measured conductivities, but CuI at 4 times. The force constants were fitted to the forces in 178 randomly displaced supercells, with Born charges found by perturbation theory with r²SCAN.", "By direction, the solution came to 1.72 W/(m K) along a, 1.55 along b and 1.55 along c, and its principal values are 1.44, 1.55 and 1.72. The lowest lies 4° from the normal to a and b.", "The heat capacity is 1.91 MJ/(m³ K). In displacements as large as classical thermal motion's, the cubic forces are 29% of the harmonic ones. The strongest bonds set that figure, which says little of a loosely held atom. Over all the modes, most of which carry little heat, the phonons' widths are on average 9.1% of their frequencies, and would be 6.0% without four-phonon scattering. Four-phonon collisions make 26% of the scattering of those that carry the heat.", "Half of the heat is carried by phonons below 29 cm⁻¹, and nine tenths below 53, in a spectrum that reaches 503 and whose widest gap runs from 326 to 416. Half is carried by free paths of over 64 nm, in modes that hold 0.19% of the heat capacity. Half is carried by phonons that are faster than 2.3 km/s, and half by those that live longer than 21 ps. These medians follow whichever modes still carry the heat, so more scattering can raise them.", "By frequency, 29% of the heat is carried below 20 cm⁻¹, and from there, in steps of 10 cm⁻¹, the shares are 26, 24, 10, 5 and 2%, with 5% above 70. By branch, counted from the lowest at each wavevector, the first 6 carry 36, 35, 22, 1, 1 and 1%, and the other 18 together 3%.", "These are the 8 modes with the largest shares of the heat on this mesh of 1,458 wavevectors, each with its number of equivalent wavevectors, its frequency, speed and lifetime, and their joint share: branch 1 at q = (1/9, 1/9, 0), ×4, 16 cm⁻¹, 2.6 km/s, 80 ps, 4.2%; branch 2 at q = (1/9, 0, 0), ×2, 13 cm⁻¹, 2.3 km/s, 160 ps, 4.0%; branch 2 at q = (1/9, 0, −1/9), ×2, 13 cm⁻¹, 2.4 km/s, 140 ps, 3.6%; branch 3 at q = (0, 1/9, 0), ×2, 22 cm⁻¹, 4.7 km/s, 43 ps, 3.4%; branch 1 at q = (1/9, 0, −1/9), ×2, 13 cm⁻¹, 2.3 km/s, 130 ps, 3.3%; branch 3 at q = (1/9, 1/9, 0), ×4, 34 cm⁻¹, 4.3 km/s, 21 ps, 2.9%; branch 2 at q = (0, 1/9, 0), ×2, 14 cm⁻¹, 2.9 km/s, 92 ps, 2.8%; branch 1 at q = (1/9, 1/9, −1/9), ×4, 16 cm⁻¹, 2.5 km/s, 58 ps, 2.7%. The modes nearest Γ also stand for the longer waves that the mesh misses, so their shares, and those of the lowest frequencies, depend on the mesh. The four-phonon rates are sampled at random, so the lifetime and share of a mode that is scattered mostly that way can be far off.", "It would be 33% higher without four-phonon scattering, the same with one isotope of each element, and the same by relaxation times, which treat every collision as resisting the flow. Tunnelling between modes gives 10% of it, or 0.16 W/(m K), which is left out of the shares of the heat above. Our own correction for the longest sound waves, which phono3py's mesh samples poorly, gives 18% of the conductivity. In grains of 100 nm, whose walls scatter every phonon, it is 0.97 W/(m K), or 62% as much. Of the heat in those grains, tunnelling aside, half is carried below 34 cm⁻¹ and nine tenths below 64, and the lowest three branches carry 88%. With the bulk crystal's tunnelling, the conductivity within such a grain is 1.00 W/(m K) along a, 1.01 along b and 0.93 along c. Tunnelling isn't calculated again for the mean values without four-phonon scattering, with one isotope of each element and in grains, but is held at 0.16 W/(m K).", "By the fitted force constants, the lowest optical mode at Γ is 55 cm⁻¹, moving the atoms mostly along a, with 43% of its kinetic energy on Cu, 31% on Cd, 14% on Te and 13% on S; and the lowest mode of the waves that double the cell, at q = (1/2, 1/2, 1/2), is 43 cm⁻¹, with 55% of its kinetic energy on Cd, 24% on Te and 11% on Cu.", "At 600 K its phonons are strongly damped. Heat then also shifts their frequencies, which is left out, and can change the value by a third or more.", "A separate calculation of its harmonic spectrum, by frozen waves, found no imaginary mode at its own wavevectors."]}, "run_times": {"this_property": ["Drawing of randomly displaced supercells: 2 s on 4 vCPUs (AMD EPYC).", "r²SCAN single point, 58 runs: from 10 s (40 atoms, 9 k-points) to 22 s (40 atoms, 12 k-points) on 16 vCPUs, summing to 15 min.", "r²SCAN single point, 124 runs: from 16 s (24 atoms, 12 k-points) to 48 s (40 atoms, 2×2×2 k-mesh) on 4 vCPUs (AMD EPYC), summing to 60 min.", "r²SCAN DFPT permittivity and Born charges with their ground state (8 atoms, 128 k-points, 432-point k-mesh for the density and further k-points of its own for the field's response): 2.0 min on 16 vCPUs (AMD EPYC).", "phono3py and FourPhonon, phonon Boltzmann transport with three-phonon scattering and randomly sampled four-phonon processes, after a fit of force constants to given forces (8 atoms, 1,458 three-phonon q-points): 4.3 min on 16 vCPUs (AMD EPYC).", "Together these used 9.6 vCPU-hours."]}}